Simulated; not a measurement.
{"formula": "CaMg14Hf", "space_group": "P-6m2", "property": "Bader charges", "method": {"name": "r²SCAN, with Bader's analysis of the density", "program": "our DFT code", "known_error": "In our tests on over 100 crystals, our DFT code's and VASP's mean charges of an element differed by 0.01 e in the median, and by about 0.3 e at most, in perchlorates, where our DFT code's match a calculation with all the electrons."}, "notes": ["Sites are numbered by element in the order of the structure's list, and are given only where an element's atoms differ by 0.05 e or more.", "A Bader charge is not an oxidation state: in a salt it's usually smaller, and in an alloy it also counts how the atoms share the space.", "Our own script averages the atoms' charges, and gives any maximum of the density on a bond between two like atoms of a non-metal or metalloid to those atoms.", "Electrons between the atoms, as in an electride, count as an atom's unless the density has a maximum there.", "The values leave out spin–orbit coupling."], "caution": "The crystal's structure or ground state is in some doubt; see the notes after the results.", "structure": {"cell": {"a": 6.498, "c": 10.262}, "sites": [["Ca", "1a", 0, 0, 0], ["Mg", "2h", "1/3", "2/3", 0.247], ["Mg", "3j", 0.5042, 0.4958, 0], ["Mg", "3k", 0.5008, 0.4992, 0.5], ["Mg", "6n", 0.8336, 0.1664, 0.2592], ["Hf", "1b", 0, 0, 0.5]], "relaxed_in": "r²SCAN", "starting_structure": "a calculated one from the Alexandria database"}, "values": {"mean_charges_e": {"Ca": 1.14, "Mg": 0.37, "Hf": -6.27}, "charges_of_unlike_sites_e": {"Mg1": 0.41, "Mg2": -0.63, "Mg3": 0.88, "Mg4": 0.59}, "mean_basin_volumes_Å3": {"Ca": 16.1, "Mg": 19.4, "Hf": 88.0}}, "ground_state": {"method": "r²SCAN", "program": "our DFT code", "energy_above_hull_meV_per_atom": 88, "magnetic_order": "none"}, "notes_on_the_results": {"notes": ["The remaining notes are on the crystal's structure and ground state.", "Learned potentials relaxed some other structures of this formula and put them higher, and DFT didn't calculate them, so one may still be lower."]}, "run_times": {"this_property": ["Our DFT code, r²SCAN single point with Bader charges (16 atoms, 700 k-points): 45 s on 16 vCPUs (Intel Xeon)."]}}